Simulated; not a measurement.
{"formula": "MgPd2PtO6", "space_group": "Cmmm", "property": "self-trapping of a carrier as a small polaron", "of": {"carrier": "hole"}, "method": {"name": "r²SCAN supercell at one k-point, searched from several distortions in PBEsol, with the carrier's self-interaction avoided by taking its energy from an orbital of the distorted, neutral cell and its forces from a run with a twentieth of it, and corrected for the cell's size", "program": "VASP 6.6.1, with our DFT code for the permittivities, and pydefect 0.10.1 for the correction", "known_error": "In 34 cases in oxides and halides, of which only three were free holes, it agreed with measurement on whether a carrier traps itself."}, "notes": ["A starting distortion around a single atom was calculated for Pt and O, and for no other element. Much of the valence-band top lies on Pt.", "Only a few of the crystal's bonds and sites were distorted, so a trap elsewhere isn't ruled out.", "The values leave out spin–orbit coupling."], "caution": "The crystal's structure or ground state is in some doubt; see the notes after the results.", "structure": {"cell": {"a": 7.094, "b": 9.887, "c": 3.153}, "sites": [["Mg", "2a", 0, 0, 0], ["Pd", "4f", 0.25, 0.25, 0.5], ["Pt", "2b", 0.5, 0, 0], ["O", "4j", 0, 0.149, 0.5], ["O", "8p", 0.2101, 0.3737, 0]], "relaxed_in": "r²SCAN", "starting_structure": "a calculated one from the Open Quantum Materials Database"}, "values": {"trapping_energy_eV": 0.0}, "ground_state": {"method": "r²SCAN", "program": "our DFT code", "energy_above_hull_meV_per_atom": 39, "magnetic_order": "none"}, "notes_on_the_results": {"notes": ["The supercell has 80 atoms, and its images lie 9.5 Å apart. In that cell, at one mean-value k-point, away from Γ, VASP relaxed six starting distortions with PBEsol, in which none bound the hole, and then the likeliest that hadn't stayed localised with r²SCAN. In r²SCAN, at that k-point, the undistorted cell's highest filled orbital is 92% on Pt and 6% on O, counting only what lies within spheres about the atoms.", "No self-trapped hole was found. Held on and around one Pt (one with 4 O neighbours), it costs 0.7 eV more than a free one in PBEsol. From the likeliest other starting structure it spread too far to count as localised in both functionals, even when the forces that it exerts on the atoms were artificially increased. So the trapping energy is given as 0. A large polaron, wider than the cell, isn't ruled out.", "The remaining notes are on the crystal's structure and ground state.", "In r²SCAN, a gap as narrow as this crystal's is often half the real one, or less.", "Spin–orbit coupling takes the ground state's density of states at the Fermi level from 0.00 to 0.06 per eV per atom."]}, "run_times": {"this_property": ["Our DFT code, r²SCAN single point, 2 runs (10 atoms): 8 s (105 k-points) and 12 s (360 k-points) on 4 vCPUs (AMD EPYC).", "Our DFT code, r²SCAN DFPT permittivity and Born charges with their ground state (10 atoms, 105 k-points): 1.7 min on 16 vCPUs (AMD EPYC).", "Our DFT code, r²SCAN DFPT Γ-point phonons with their ground state (10 atoms, 105 k-points): 9.4 min on 16 vCPUs (AMD EPYC).", "pydefect, finite-size charge corrections: 4 s on 4 vCPUs (Intel Xeon)."]}}